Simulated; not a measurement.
{"formula": "BaBi2SnS6", "space_group": "R3", "property": "infrared spectrum", "method": {"name": "r²SCAN+rVV10, from the harmonic vibrations at Γ and the Born charges, with the response to a field in r²SCAN", "program": "dft", "known_error": "In our tests of r²SCAN on 200 measured infrared and Raman lines of 41 crystals, half of the frequencies were within 1.6% and nine in ten within 7%, soft ones worst, but no intensity was compared with a measurement."}, "notes": ["By symmetry, the optical modes are 9A + 9E, seen in both Raman and infrared spectra.", "Only a few kinds of bond are examined in naming a mode's motion, so it may also stretch others.", "The lines are at their harmonic, transverse frequencies. Stability away from Γ wasn't calculated. Intensities are areas, averaged over directions and for a mole of the formula as it's written. A relative one has the largest as 100. Brackets give the direction of the field that is absorbed. Only the main shares of the kinetic energy are given.", "r²SCAN can greatly overstate the polar distortion of a salt of Pb or Bi, and the frequencies and the static permittivity may then be well off.", "The values leave out spin–orbit coupling.", "The remaining notes are on the crystal's structure and ground state.", "Without spin–orbit coupling, the gap in r²SCAN+rVV10 of a compound of Pb, Bi or Po can be far wider than the real one, as it is in PbTe and Bi₂Te₃.", "With spin–orbit coupling a gap in r²SCAN+rVV10 is usually too narrow, so it needn't be nearer the real one than the gap without."], "caution": "Some of these results are doubtful; see the notes after them.", "structure": {"cell": {"a": 7.082, "c": 18.831}, "sites": [["Ba", "3a", 0, 0, 0], ["Bi", "3a", 0, 0, 0.2113], ["Bi", "3a", 0, 0, 0.7272], ["Sn", "3a", 0, 0, 0.5274], ["S", "9b", 0.0311, 0.3449, 0.1231], ["S", "9b", 0.0894, 0.7219, 0.2843]], "relaxed_in": "r²SCAN+rVV10", "starting_structure": "a calculated one from the Alexandria database"}, "values": {"infrared_active_lines": 18, "strongest_line_cm-1": 158, "its_intensity_km_per_mol": 1627, "total_intensity_km_per_mol": 8133, "highest_polar_longitudinal_frequency_cm-1": 319, "lines": [{"frequency_cm-1": 53, "symmetry": "A (∥ c)", "relative_intensity": 0, "raman_active": true, "kinetic_energy": "Ba 44%, Bi 31%"}, {"frequency_cm-1": 53, "symmetry": "E (⊥ c)", "relative_intensity": 19, "raman_active": true, "kinetic_energy": "Bi 69%, Ba 15%"}, {"frequency_cm-1": 71, "symmetry": "A (∥ c)", "relative_intensity": 1, "raman_active": true, "kinetic_energy": "Bi 49%, Ba 25%, Sn 22%"}, {"frequency_cm-1": 81, "symmetry": "E (⊥ c)", "relative_intensity": 4, "raman_active": true, "kinetic_energy": "Ba 43%, Bi 34%, S 16%"}, {"frequency_cm-1": 90, "symmetry": "A (∥ c)", "relative_intensity": 67, "raman_active": true, "kinetic_energy": "Bi 50%, S 40%", "motion": "stretches Bi–S"}, {"frequency_cm-1": 105, "symmetry": "E (⊥ c)", "relative_intensity": 10, "raman_active": true, "kinetic_energy": "S 61%, Sn 23%"}, {"frequency_cm-1": 127, "symmetry": "A (∥ c)", "relative_intensity": 14, "raman_active": true, "kinetic_energy": "S 99%"}, {"frequency_cm-1": 129, "symmetry": "E (⊥ c)", "relative_intensity": 35, "raman_active": true, "kinetic_energy": "S 42%, Bi 34%"}, {"frequency_cm-1": 158, "symmetry": "E (⊥ c)", "relative_intensity": 100, "raman_active": true, "kinetic_energy": "S 82%"}, {"frequency_cm-1": 162, "symmetry": "A (∥ c)", "relative_intensity": 0, "raman_active": true, "kinetic_energy": "S 78%"}, {"frequency_cm-1": 180, "symmetry": "A (∥ c)", "relative_intensity": 57, "raman_active": true, "kinetic_energy": "S 58%, Sn 21%, Bi 21%", "motion": "stretches Bi–S"}, {"frequency_cm-1": 189, "symmetry": "E (⊥ c)", "relative_intensity": 73, "raman_active": true, "kinetic_energy": "S 88%", "motion": "stretches Bi–S"}, {"frequency_cm-1": 211, "symmetry": "E (⊥ c)", "relative_intensity": 71, "raman_active": true, "kinetic_energy": "S 90%", "motion": "stretches Sn–S"}, {"frequency_cm-1": 239, "symmetry": "A (∥ c)", "relative_intensity": 32, "raman_active": true, "kinetic_energy": "S 89%", "motion": "stretches Sn–S"}, {"frequency_cm-1": 263, "symmetry": "E (⊥ c)", "relative_intensity": 15, "raman_active": true, "kinetic_energy": "S 95%", "motion": "stretches Sn–S and Bi–S"}, {"frequency_cm-1": 271, "symmetry": "E (⊥ c)", "relative_intensity": 0, "raman_active": true, "kinetic_energy": "S 97%", "motion": "stretches Bi–S"}, {"frequency_cm-1": 291, "symmetry": "A (∥ c)", "relative_intensity": 0, "raman_active": true, "kinetic_energy": "S 98%", "motion": "stretches Sn–S"}, {"frequency_cm-1": 316, "symmetry": "A (∥ c)", "relative_intensity": 1, "raman_active": true, "kinetic_energy": "S 99%", "motion": "stretches Bi–S"}]}, "ground_state": {"method": "r²SCAN+rVV10", "program": "dft", "energy_above_hull_meV_per_atom": 112, "magnetic_order": "none"}, "notes_on_the_results": {"notes": ["The Born charges, as means over directions and each element's atoms, are 2.76 for Ba, 5.71 for Bi, 4.22 for Sn and −3.07 for S. A line's dipole needn't follow from the mean Born charges, since their principal values run from −5.40 to −1.19 for S.", "The stiffness against its softest strain is too small, or too uncertain, to tell whether the structure is mechanically stable."]}, "run_times": {"this_property": ["r²SCAN+rVV10 finite-difference Γ-point phonons with their ground state (10 atoms, 4×4×4 k-mesh): 99 s on 16 vCPUs (Intel Xeon).", "r²SCAN DFPT permittivity and Born charges with their ground state (10 atoms, 4×4×4 k-mesh, further k-points of its own for the field's response): 53 s on 16 vCPUs (Intel Xeon).", "Together these used 41 vCPU-minutes."]}}